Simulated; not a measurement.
{"formula": "Sr7CaPt2O12", "space_group": "R32", "property": "second-order optical susceptibility", "method": {"name": "r²SCAN perturbation theory to third order, for the electrons at low frequency with the ions held", "program": "The DFT code, with our own scripts for the figures over directions", "known_error": "In our tests on 17 crystals with gaps over 1.5 eV in r²SCAN, a main entry was typically 15% from the one measured with infrared light and at worst 3 times it, in NaNO₂, and small entries were far rougher."}, "notes": ["The response has local fields but no excitons, and keeps r²SCAN's own gap, which is about 2.7 eV on its k-mesh, though a mesh can miss the band edges.", "d is half of χ⁽²⁾, in Voigt's notation with x along a and z along c. Symmetry, and Kleinman's at low frequency, gives the entries that aren't listed, and all change sign in the inverted crystal.", "A powder's d is Kurtz and Perry's root mean square over orientations, which ignores phase matching. The largest d is a size, without its sign.", "Miller's ratio is the powder's d over the cube of the mean linear susceptibility.", "The values leave out spin–orbit coupling.", "The remaining notes are on the crystal's structure and ground state.", "In our tests on compounds of Rh, Ir, Pd, Pt or Au with oxygen or a halogen, the gap in r²SCAN was typically 30 to 50% narrower than HSE06's, which may itself be too wide."], "values": {"powder_d_pm_per_V": 0.32, "largest_d_with_pump_and_harmonic_polarised_alike_pm_per_V": 0.46, "light_polarised_for_that_d": "along a", "d_pm_per_V": {"d11": 0.46}, "refractive_indices_for_light_polarised": {"across c": 2.035, "along c": 2.101}, "miller_ratio_pm_per_V": 0.009}, "structure": {"cell": {"a": 9.743, "c": 11.711}, "sites": [["Sr", "3a", 0, 0, 0], ["Sr", "9d", 0.3672, 0, 0], ["Sr", "9e", 0.635, 0, 0.5], ["Ca", "3b", 0, 0, 0.5], ["Pt", "6c", 0, 0, 0.2536], ["O", "18f", 0.0256, 0.1838, 0.1513], ["O", "18f", 0.0254, 0.8441, 0.6425]], "relaxed_in": "r²SCAN", "starting_structure": "a guess, made by putting other elements into another crystal's structure, and relaxing or resizing it with learned potentials"}, "ground_state": {"method": "r²SCAN", "program": "dft", "energy_above_hull_meV_per_atom": 2, "magnetic_order": "none"}, "run_times": {"this_property": ["r²SCAN DFPT Raman tensors and χ⁽²⁾ with their ground state (22 atoms, 4×4×4 k-mesh, further k-points of its own for the field's response): 1.8 min on 16 vCPUs (Intel Xeon)."]}}